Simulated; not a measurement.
{"formula": "Y4O4Te3", "space_group": "Amm2", "property": "piezoelectric response", "method": {"name": "r²SCAN, from the Berry phases and stresses of strained cells, the Born charges and the vibrations at Γ, at 0 K", "program": "dft", "known_error": "In our tests of r²SCAN on three crystals like wurtzite, d₃₃ was 2 to 20% from the measured one, and a soft crystal's coefficients, or those whose electrons' and atoms' parts largely cancel, can be much further off."}, "notes": ["The values leave out spin–orbit coupling."], "values": {"largest_longitudinal_e_C_per_m2": null, "largest_longitudinal_d_pC_per_N": null, "largest_shear_d_pC_per_N": null, "size_of_hydrostatic_d_pC_per_N": null, "largest_longitudinal_g_mV_m_per_N": null, "largest_thickness_coupling_k2_percent": null, "largest_shear_thickness_coupling_k2_percent": null, "largest_clamped_film_e31f_C_per_m2": null, "largest_harvesting_figure_GPa": null, "e_C_per_m2": null, "d_pC_per_N": null}, "structure": {"cell": {"a": 8.764, "b": 3.943, "c": 12.937}, "sites": [["Y", "2a", 0, 0, 0], ["Y", "2b", 0.5, 0, 0.0174], ["Y", "4c", 0.2391, 0, 0.6583], ["O", "2a", 0, 0, 0.5751], ["O", "2b", 0.5, 0, 0.6037], ["O", "4c", 0.245, 0, 0.0743], ["Te", "2a", 0, 0, 0.2959], ["Te", "4c", 0.3409, 0, 0.3462]], "relaxed_in": "r²SCAN", "starting_structure": "a calculated one from the Alexandria database"}, "ground_state": {"method": "r²SCAN", "program": "dft", "energy_above_hull_meV_per_atom": 105, "magnetic_order": "none"}, "notes_on_the_results": {"notes": ["No reliable coefficients were found. The lowest vibration at Γ has a frequency of 15i cm⁻¹, which is within its error of zero, so the calculation can't tell whether the crystal would distort. That vibration's kinetic energy is 98% Te.", "The remaining notes are on the crystal's structure and ground state.", "At its size, the gap in r²SCAN is typically 20 to 40% too narrow, by our tests, and can be under half the real one."]}, "run_times": {"this_property": ["r²SCAN DFPT Γ-point phonons, permittivity and Born charges with their ground state (11 atoms, 240 k-points, 810-point k-mesh for the density and further k-points of its own for the field's response): 7.7 min on 16 vCPUs (Intel Xeon).", "r²SCAN DFPT Γ-point phonons with their ground state (11 atoms, 750 k-points): 4.7 min on 16 vCPUs (Intel Xeon).", "Together these used 3.3 vCPU-hours."]}}